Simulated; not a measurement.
{"title": "First ligand exchange, on α-cristobalite SiO₂(101) with 4.9 single silanols per nm²: SiH₃(NiPr₂) binds at O–H and loses H as H₂", "sort": "first ligand exchange", "process": "Steps of this sort occur in a precursor's half-cycle of atomic layer deposition. These molecules and this surface are one of many combinations that were calculated for comparison, and need not be a working process.", "equation": "O–H* + SiH₃(NiPr₂) → O–SiH₂(NiPr₂)* + H₂", "notation": "A star marks what is bound to the surface. NiPr₂ is diisopropylamido.", "surface": "α-cristobalite SiO₂(101) with 4.9 single silanols per nm²", "molecules": ["SiH₃(NiPr₂), (diisopropylamino)silane (DIPAS)", "H₂, hydrogen"], "series": [{"series": "on several surfaces: SiH₃(NiPr₂) binds at X–H and loses H as H₂", "what_changes": "the surface", "here": "α-cristobalite SiO₂(101) with 4.9 single silanols per nm²"}, {"series": "on α-cristobalite SiO₂(101) with 4.9 single silanols per nm²: a precursor of Si binds at O–H and loses H as H₂", "what_changes": "the rest of the precursor", "here": "SiH₃(NiPr₂)"}, {"series": "on α-cristobalite SiO₂(101) with 4.9 single silanols per nm²: SiH₃(NiPr₂) binds at O–H and loses L as HL", "what_changes": "which ligand L reacts", "here": "H"}], "method": {"slab": "The slab was cut from the bulk crystal, with two sheets of tetrahedra. Its lowest layers are held at the bulk's places, and their cut bonds are capped with H. Its top was annealed with the learned potential PET-MAD-S 1.6, and r²SCAN+rVV10 then chose among several forms. The cell has r²SCAN+rVV10's own lattice constants. For this record DFT relaxed all but the 40 held atoms of the slab's 112 (Si₃₂H₁₆O₆₄), in a periodic cell of 12.86 by 12.86 Å at 99° (1.63 nm²) that is 27.5 Å high. Any DFT that went into making the slab beforehand, as for its lattice constants, was done in our DFT code, another plane-wave PAW code.", "dft": "Plane-wave PAW DFT in VASP 6.6.1, with a cutoff of 500 eV, the Γ point alone, Gaussian smearing of 0.01 eV and a dipole correction. Each gas is one molecule in a box, at the same cutoff. The PAW datasets are VASP's C_GW_new, H_GW, N_GW_new, O_GW_new and Si, whose projectors are applied in real space on slabs. Structures were converged on r²SCAN+rVV10's own forces, to 0.03 eV/Å unless a doubt says otherwise, by our optimiser, in which a learned potential only chooses the next point. Each energy is then a single point from a fresh start, with its total moment held at a whole number. Where a closed shell on a slab had orbitals that polarise easily, or a narrow gap, a start with opposed moments was tried too, and a triplet if that won, if the gap was narrow or, in r²SCAN+rVV10, if one atom had filled and empty levels close together. A molecule with a small gap was tried at other total moments. Other methods began from r²SCAN+rVV10's moments, and on a slab kept an open shell's total. The lowest state is given, and that search can miss a lower one. The values in HSE06-D3(BJ), rev-vdW-DF2 and RPBE are such single points on r²SCAN+rVV10's structures, and not those methods' own minima or saddles. RPBE has no dispersion term, so can put a state that dispersion binds, as it does a large adsorbed molecule, far too high. Short launches in RPBE start each run, seed its spins, and print the charges of r²SCAN+rVV10's orbitals, which they then hold still. Their energies and forces, of which VASP can warn, aren't used.", "search": "Paths were searched with the potential PET-MAD (PET-MAD-S 1.6, learned from r²SCAN without spin), with D3(BJ) added. From 8 choices of reacting atoms it relaxed 224 poses with the bonds half made, tried to climb from 32 of them to saddles, and drove the bonds from 20 other starts, and found 52 paths, repeats included. The choices were of these sorts: at an OH bonded to one Si, with that group's own hydrogen; at an OH bonded to one Si, whose proton is passed on by an OH bonded to one Si. A second learned potential made 189 further searches for saddles and relaxed 200 poses of the adsorbed gas. The path that is given began as the second potential's proposal. 10 of the lowest paths were then tried in DFT. The record gives one that runs downhill from the gas if there is one, and otherwise the lowest, preferring those without side reactions. Each saddle has a negative curvature in DFT, and was followed down on both sides. A lower path, or another reaction altogether, may exist. Any barrier between the gas and the path's start wasn't searched for in DFT.", "clusters": "A value “on a cluster” is the slab's in HSE06-D3(BJ), plus the named method's less HSE06-D3(BJ)'s on C6H21NOSi2, which is cut from each structure around the reacting atoms, with H on its 3 cut bonds. A gas is its own cluster. Those runs are PySCF's, all-electron and scalar-relativistic (X2C), with density fitting and no counterpoise correction. The functionals are in x2c-TZVPPall with added diffuse functions, and the VV10 and rVV10 terms are evaluated on densities that were converged without them. CCSD(T) is on restricted Hartree–Fock orbitals in x2c-TZVPPall, with a frozen core, and without the empty natural orbitals that MP2 and HSE06 hardly fill. MP2 adds those orbitals and the step to x2c-QZVPPall with diffuse functions, without extrapolating. Whatever the cluster leaves out, such as most of a molecule's binding by dispersion, stays the hybrid's. As a test of the cut, the change from r²SCAN+rVV10 to HSE06-D3(BJ) in the barrier differs by 0.01 eV between cluster and slab, or 0% of that value. In six other cases, ωB97M-V's values on a cluster lay a mean 0.07 eV (6%) from its values on the whole slab in our DFT code, mostly binding more, and 0.19 eV (25%) for one adsorption.", "zero_point_terms": "They are harmonic, from the vibrations of 8 atoms at and around the reacting bonds, with all the others held. Each is for r²SCAN+rVV10's own states, and needn't suit a method whose value is between others. None is given for a value whose free molecule isn't wholly among those atoms. DFT's are from central differences of 0.03 Å, which soften the turning of an X–H, so that a free H₂'s or HF's reads up to about 200i cm⁻¹. "}, "known_errors": ["This sort of step missed our check against measurements. Against 4 measured apparent activation energies, of silanes with silica's OH and of water with Al–CH₃, with zero-point terms added, r²SCAN+rVV10 was off by 0.27 eV on average (31% of their mean size), and too low in 2. On the same structures the error was 0.26 eV (30%) in HSE06-D3(BJ), 0.28 eV (33%) in rev-vdW-DF2, 0.48 eV (56%) in RPBE. Of 5 differences over 0.3 eV between those cases, r²SCAN+rVV10 had the right sign in 3, and was off by 0.45 eV (55%) on average. One reference was measured in supercritical CO₂, and one is our slope through two measured rates. No barrier of a metal precursor, or on a nitride, was checked. As a rough test of energies, one molecule's ligand exchanges in r²SCAN+rVV10 released this share of a whole cycle's measured heat, which includes the film's condensation: 72% for Al₂O₃. These checks, and any counts of repeated searches, are from calculations in our DFT code, another code. On our DFT code's structures for 81 cases, VASP's barriers and energies differed from that code's by a mean 0.016 eV in r²SCAN+rVV10 (1.4% of their mean size), by 0.009 eV or less in HSE06-D3(BJ) and RPBE (under 1%), and by 0.031 eV in rev-vdW-DF2 (3%). In the 38 quickest of 64 cases that were repeated whole, r²SCAN+rVV10's values differed by a median 0.013 eV (1%). But three of those searches ended with another path or site, and had values up to fourfold, or 1.5 eV, apart.", "In 97 random steps of this kind, searched with one potential, a second search with twice the tries found a path more than 0.1 eV lower, or one with no barrier, in 16, where barriers averaged 0.9 eV. Three slower ones hadn't ended, and neither search can find a mechanism that wasn't among its routes.", "In our DFT code, a finer k-mesh moved barriers and reaction energies by under 0.01 eV on average (under 1%), and by 0.17 eV at most.", "Energies are electronic ones, extrapolated to no smearing, with no zero-point, thermal or entropy terms and no spin–orbit coupling. They hold for this slab and coverage, and the slab's size wasn't varied for this case."], "reacting_bonds": {"site_and_mechanism": "at an OH bonded to one Si, with that group's own hydrogen", "bonds_to_form": ["H109–H114", "Si113–O105"], "bonds_to_break": ["O105–H109", "Si113–H114"]}, "outcome": "One saddle was found on the path.", "values": [{"quantity": "barrier", "definition": "The energy of the saddle less that of the adsorbed complex. The path itself starts 0.07 eV above the latter, and no barrier between those two was calculated.", "eV": {"r²SCAN+rVV10": 1.56, "CCSD(T) on a cluster": 1.77, "HSE06-D3(BJ)": 1.63, "rev-vdW-DF2": 1.52, "RPBE": 1.62, "ωB97M-V on a cluster": 1.74}, "agreement": "The slab's 3 methods with dispersion span 0.11 eV, or 7% of r²SCAN+rVV10's value.", "zero_point_term_to_add_eV": {"r²SCAN+rVV10": -0.08}}, {"quantity": "saddle's energy from the gas", "definition": "The energy of the saddle less that of the reactants apart. It's negative where the saddle lies below the gas's level.", "eV": {"r²SCAN+rVV10": 0.69, "CCSD(T) on a cluster": 0.89, "HSE06-D3(BJ)": 0.76, "rev-vdW-DF2": 0.72, "RPBE": 1.86, "ωB97M-V on a cluster": 0.86}, "agreement": "The slab's 3 methods with dispersion agree on the sign, and span 0.07 eV, or 10% of r²SCAN+rVV10's value. RPBE, without dispersion, has the same sign as r²SCAN+rVV10."}, {"quantity": "reverse barrier", "definition": "The energy of the saddle less that of the path's end.", "eV": {"r²SCAN+rVV10": 2.29, "CCSD(T) on a cluster": 2.55, "HSE06-D3(BJ)": 2.29, "rev-vdW-DF2": 2.24, "RPBE": 2.3, "ωB97M-V on a cluster": 2.47}, "agreement": "The slab's 3 methods with dispersion span 0.05 eV, or 2% of r²SCAN+rVV10's value.", "zero_point_term_to_add_eV": {"r²SCAN+rVV10": 0.09}}, {"quantity": "largest rise", "definition": "Each method's own largest rise from one state to a later one, between the reactants and the products, among the states that it calculated. In r²SCAN+rVV10 it's from the adsorbed complex to the saddle.", "eV": {"r²SCAN+rVV10": 1.56, "CCSD(T) on a cluster": 1.77, "HSE06-D3(BJ)": 1.63, "rev-vdW-DF2": 1.52, "RPBE": 1.86, "ωB97M-V on a cluster": 1.74}, "agreement": "The slab's 3 methods with dispersion span 0.11 eV, or 7% of r²SCAN+rVV10's value.", "zero_point_term_to_add_eV": {"r²SCAN+rVV10": -0.08}}, {"quantity": "adsorption energy", "definition": "The energy of the adsorbed complex less that of the reactants apart. It's negative where the gas binds, before it reacts. Only places near the reacting sites were searched.", "eV": {"r²SCAN+rVV10": -0.87, "CCSD(T) on a cluster": -0.88, "HSE06-D3(BJ)": -0.87, "rev-vdW-DF2": -0.8, "RPBE": 0.24, "ωB97M-V on a cluster": -0.88}, "agreement": "The slab's 3 methods with dispersion agree on the sign, and span 0.07 eV, or 8% of r²SCAN+rVV10's value. RPBE, without dispersion, has the opposite sign to r²SCAN+rVV10."}, {"quantity": "reaction energy", "definition": "The energy of the products apart less that of the reactants apart. It's negative where the step releases energy. The surface after was relaxed from this path's end, and may not be in its lowest form.", "eV": {"r²SCAN+rVV10": -1.53, "CCSD(T) on a cluster": -1.57, "HSE06-D3(BJ)": -1.44, "rev-vdW-DF2": -1.43, "RPBE": -0.46, "ωB97M-V on a cluster": -1.53}, "agreement": "The slab's 3 methods with dispersion agree on the sign, and span 0.10 eV, or 7% of r²SCAN+rVV10's value. RPBE, without dispersion, has the same sign as r²SCAN+rVV10."}, {"quantity": "reaction energy to the lowest product found", "definition": "The same equation's energy, to the lowest product of a separate search over sites and conformers, which a learned potential proposed and DFT relaxed. No path to that product was calculated. This case's series take this value. Its route or site, before it relaxed: at an OH bonded to one Si, with that group's own hydrogen. In it O98 is bonded to Si74 and Si113; Si113 is bonded to H116, H114, O98 and N120.", "eV": {"r²SCAN+rVV10": -1.62, "HSE06-D3(BJ)": -1.6, "rev-vdW-DF2": -1.52, "RPBE": -0.62}, "agreement": "The slab's 3 methods with dispersion agree on the sign, and span 0.10 eV, or 6% of r²SCAN+rVV10's value. RPBE, without dispersion, has the same sign as r²SCAN+rVV10."}, {"quantity": "reaction energy before anything leaves", "definition": "The energy of the path's end less that of the reactants apart.", "eV": {"r²SCAN+rVV10": -1.6, "CCSD(T) on a cluster": -1.65, "HSE06-D3(BJ)": -1.53, "rev-vdW-DF2": -1.52, "RPBE": -0.44, "ωB97M-V on a cluster": -1.61}, "agreement": "The slab's 3 methods with dispersion agree on the sign, and span 0.08 eV, or 5% of r²SCAN+rVV10's value. RPBE, without dispersion, has the same sign as r²SCAN+rVV10."}, {"quantity": "desorption energy of what leaves", "definition": "The energy of the products apart less that of the path's end. It includes the surface's relaxation afterwards, and no barrier to it was searched for.", "eV": {"r²SCAN+rVV10": 0.07, "CCSD(T) on a cluster": 0.08, "HSE06-D3(BJ)": 0.09, "rev-vdW-DF2": 0.08, "RPBE": -0.02, "ωB97M-V on a cluster": 0.08}, "agreement": "The slab's 3 methods with dispersion agree on the sign, and span 0.02 eV.", "zero_point_term_to_add_eV": {"r²SCAN+rVV10": -0.02}}], "rate_constants": {"about": "log₁₀ of rates in s⁻¹ over one saddle at one site, by harmonic transition-state theory. Each takes its method's energies, and r²SCAN+rVV10's quantum vibrations of the atoms that the zero-point terms cover, with those under 50 cm⁻¹ raised to that. The spread is that of the methods with dispersion. It isn't the whole error, since tunnelling, other paths, anharmonic motion and the other atoms' entropy are left out. None is given where a barrier is too low for the theory, or from a molecule that the method binds by under 3kT. They haven't been checked against measurements, and aren't rates of growth or etching.", "tables": [{"of": "From the adsorbed complex over the saddle. The molecule can desorb instead, so this doesn't rank gases by how readily they react.", "rates": [{"celsius": 100, "log10_per_second": {"r²SCAN+rVV10": -7.9, "CCSD(T) on a cluster": -10.8, "HSE06-D3(BJ)": -8.9, "rev-vdW-DF2": -7.3, "RPBE": null, "ωB97M-V on a cluster": -10.3}, "spread_in_decades": 3.5}, {"celsius": 200, "log10_per_second": {"r²SCAN+rVV10": -3.7, "CCSD(T) on a cluster": -6.0, "HSE06-D3(BJ)": -4.5, "rev-vdW-DF2": -3.3, "RPBE": null, "ωB97M-V on a cluster": -5.6}, "spread_in_decades": 2.7}, {"celsius": 300, "log10_per_second": {"r²SCAN+rVV10": -1.0, "CCSD(T) on a cluster": -2.9, "HSE06-D3(BJ)": -1.6, "rev-vdW-DF2": -0.6, "RPBE": null, "ωB97M-V on a cluster": -2.5}, "spread_in_decades": 2.3}, {"celsius": 400, "log10_per_second": {"r²SCAN+rVV10": 0.9, "CCSD(T) on a cluster": -0.7, "HSE06-D3(BJ)": 0.4, "rev-vdW-DF2": 1.2, "RPBE": null, "ωB97M-V on a cluster": -0.4}, "spread_in_decades": 1.9}]}]}, "notes": ["HSE06-D3(BJ)'s exact exchange is on VASP's coarser grid (PRECFOCK = Fast). "], "states": {"about": "All of these are r²SCAN+rVV10's, unless a key names another method. An atom's number is its place in the cell, and a bonded neighbour is any atom within about 1.3 times the sum of the covalent radii, which at a saddle can be a mere contact. Energies count from the surface before the step, with any arriving gas far away. An imaginary wavenumber is from DFT's curvature along a direction that the optimiser's model gave, so its size is roughly a lower limit. Stiff vibrations are the harmonic ones above 1300 cm⁻¹, of the atoms around the reacting bonds alone. A slab's gap and edges are those of the whole thin slab at its k-points, surface states and underside included, so they aren't the material's own. Where a molecule has no bound empty level, its LUMO is a state of its box. The dipole is the whole cell's, and is positive where its positive end is on top. Bader's charges are from VASP's smooth valence density, in basins that critic2 found, and in tests lay up to 0.23 e from those of our DFT code (about 6% of Si's, and 10% of H's). ", "in_order": [{"state": "the surface before the step", "is": "a minimum", "lengths_Å": {"O105–H109": 0.96}, "stiff_vibrations_per_cm": [3773], "bonded_neighbours_Å": {"O105": "H109 0.96, Si81 1.63", "H109": "O105 0.96"}, "bader_charges_e": {"O105": -1.49, "H109": 0.69}, "gap_eV": {"r²SCAN+rVV10": 6.71, "HSE06-D3(BJ)": 7.75}, "band_edges_from_the_vacuum_eV": {"r²SCAN+rVV10": {"highest_filled": -8.31, "lowest_empty": -1.6}, "HSE06-D3(BJ)": {"highest_filled": -9.2, "lowest_empty": -1.44}}, "dipole_e_Å": -0.1}, {"state": "the arriving gas", "is": "a molecule of SiC₆H₁₇N", "lengths_Å": {"Si113–H114": 1.49}, "stiff_vibrations_per_cm": [2143, 2209, 2221], "bonded_neighbours_Å": {"Si113": "H115 1.48, H116 1.48, H114 1.49, N120 1.72", "H114": "Si113 1.49"}, "bader_charges_e": {"Si113": 2.74, "H114": -0.67}, "homo_lumo_gap_eV": {"r²SCAN+rVV10": 4.94, "HSE06-D3(BJ)": 5.33}}, {"state": "the adsorbed complex", "is": "a minimum off the path, the lowest that was found with the gas whole, which may lie at another site", "energy_eV": -0.87, "lengths_Å": {"Si113–H114": 1.48, "N120–H101": 1.75, "Si113–H101": 2.68}, "stiff_vibrations_per_cm": [2193, 2230, 2252, 3755], "bonded_neighbours_Å": {"H101": "O97 1.01", "Si113": "H115 1.48, H114 1.48, H116 1.49, N120 1.75", "H114": "Si113 1.48", "N120": "C118 1.50, C121 1.50, Si113 1.75"}, "bader_charges_e": {"H101": 0.66, "Si113": 2.71, "H114": -0.65, "N120": -1.5, "sum over the atoms from the gas": 0.08}, "gap_eV": {"r²SCAN+rVV10": 4.77, "HSE06-D3(BJ)": 5.6}, "dipole_e_Å": 0.19}, {"state": "the path's start", "is": "a minimum", "energy_eV": -0.8, "lengths_Å": {"H109–H114": 2.36, "Si113–O105": 3.69, "O105–H109": 0.96, "Si113–H114": 1.48}}, {"state": "the saddle", "is": "a saddle", "energy_eV": 0.69, "lengths_Å": {"H109–H114": 1.05, "Si113–O105": 1.91, "O105–H109": 1.19, "Si113–H114": 1.66}, "angles_deg": {"O105–H109–H114": 138, "Si113–H114–H109": 82, "H109–O105–Si113": 68, "H114–Si113–O105": 71}, "imaginary_wavenumber_per_cm": 1177, "stiff_vibrations_per_cm": [1867, 1903, 2162, 2210], "bonded_neighbours_Å": {"O105": "H109 1.19, Si81 1.64, Si113 1.91", "H109": "O105 1.19, Si113 1.84", "Si113": "H115 1.48, H116 1.49, H114 1.66, H109 1.84, N120 1.78, O105 1.91", "H114": "Si113 1.66"}, "bader_charges_e": {"O105": -1.53, "H109": 0.5, "Si113": 2.83, "H114": -0.54}, "gap_eV": {"r²SCAN+rVV10": 4.81, "HSE06-D3(BJ)": 5.62}, "dipole_e_Å": 0.28}, {"state": "the path's end", "is": "a minimum", "energy_eV": -1.6, "lengths_Å": {"H109–H114": 0.75, "Si113–O105": 1.64, "O105–H109": 3.18, "Si113–H114": 4.39}, "stiff_vibrations_per_cm": [2224, 2232, 4346], "bonded_neighbours_Å": {"O105": "Si81 1.62, Si113 1.64", "H109": "H114 0.75", "Si113": "H115 1.48, H116 1.48, O105 1.64, N120 1.74", "H114": "H109 0.75"}, "bader_charges_e": {"O105": -1.63, "H109": -0.01, "Si113": 2.88, "H114": 0.01}, "gap_eV": {"r²SCAN+rVV10": 4.96, "HSE06-D3(BJ)": 5.78}, "dipole_e_Å": 0.4}, {"state": "the surface after the step", "is": "a minimum", "lengths_Å": {"Si113–O105": 1.64}, "stiff_vibrations_per_cm": [2225, 2232], "bonded_neighbours_Å": {"O105": "Si81 1.62, Si113 1.64", "Si113": "H115 1.48, H116 1.48, O105 1.64, N120 1.74"}, "bader_charges_e": {"O105": -1.63, "Si113": 2.88}, "gap_eV": {"r²SCAN+rVV10": 4.95, "HSE06-D3(BJ)": 5.76}, "band_edges_from_the_vacuum_eV": {"r²SCAN+rVV10": {"highest_filled": -5.98, "lowest_empty": -1.03}, "HSE06-D3(BJ)": {"highest_filled": -6.65, "lowest_empty": -0.89}}, "dipole_e_Å": 0.41}, {"state": "the leaving gas", "is": "a molecule of H₂", "lengths_Å": {"H109–H114": 0.74}, "stiff_vibrations_per_cm": [4384], "bonded_neighbours_Å": {"H109": "H114 0.74", "H114": "H109 0.74"}, "bader_charges_e": {"H109": 0.0, "H114": 0.0}, "homo_lumo_gap_eV": {"r²SCAN+rVV10": 10.86, "HSE06-D3(BJ)": 11.46}}]}, "structures": {"about": "Positions in Å of the reacting groups and the atoms that hold them, with the vacuum along +z. The slab is periodic in its plane, so two bonded atoms may be printed a cell apart. The minima and saddles are r²SCAN+rVV10's.", "the path's start": "Si81 5.07 12.25 12.79; O105 4.98 11.57 14.26; H109 4.57 10.71 14.32; Si113 2.34 11.07 16.78; H114 3.18 10.05 16.11; H115 2.66 11.06 18.23; H116 2.61 12.42 16.24; C117 -0.73 11.83 18.18; C118 -0.30 11.82 16.71; C119 -1.51 11.79 15.78; N120 0.66 10.73 16.39; C121 0.13 9.35 16.62; C122 0.31 8.51 15.36; C123 0.74 8.66 17.83; H124 -1.30 10.94 18.43; H125 0.14 11.89 18.85; H126 -1.36 12.70 18.38; H127 0.24 12.76 16.51; H128 -2.10 10.88 15.90; H129 -1.20 11.86 14.74; H130 -2.17 12.64 15.99; H131 -0.94 9.46 16.80; H132 1.37 8.43 15.09; H133 -0.24 8.93 14.52; H134 -0.06 7.49 15.53; H135 0.63 9.26 18.74; H136 0.25 7.70 18.00; H137 1.81 8.46 17.68", "the saddle": "Si81 5.03 12.29 12.77; O105 4.83 11.59 14.24; H109 4.53 10.50 14.57; Si113 3.72 11.60 15.80; H114 3.99 10.03 15.34; H115 4.72 11.58 16.90; H116 3.38 13.02 15.51; C117 1.43 12.30 18.32; C118 1.21 12.14 16.82; C119 -0.28 11.94 16.50; N120 2.07 11.08 16.22; C121 1.80 9.71 16.76; C122 1.55 8.70 15.64; C123 2.87 9.20 17.73; H124 1.12 11.41 18.87; H125 2.48 12.49 18.54; H126 0.85 13.15 18.70; H127 1.52 13.07 16.34; H128 -0.69 11.05 17.00; H129 -0.45 11.83 15.43; H130 -0.84 12.80 16.85; H131 0.87 9.80 17.33; H132 2.43 8.56 15.02; H133 0.72 9.02 15.01; H134 1.29 7.73 16.06; H135 3.08 9.94 18.51; H136 2.51 8.29 18.22; H137 3.80 8.96 17.22", "the path's end": "Si81 5.03 12.31 12.78; O105 4.79 11.70 14.25; H109 7.93 11.83 14.73; Si113 4.12 12.29 15.63; H114 8.42 11.52 15.19; H115 5.21 12.43 16.61; H116 3.51 13.62 15.36; C117 2.18 12.39 18.32; C118 1.73 12.03 16.90; C119 0.40 11.28 16.93; N120 2.79 11.29 16.14; C121 3.04 9.89 16.63; C122 2.45 8.88 15.65; C123 4.51 9.61 16.87; H124 2.40 11.49 18.91; H125 3.08 13.01 18.30; H126 1.40 12.94 18.84; H127 1.57 12.96 16.36; H128 0.46 10.34 17.48; H129 0.04 11.07 15.92; H130 -0.35 11.91 17.43; H131 2.52 9.79 17.59; H132 2.97 8.94 14.70; H133 1.38 9.05 15.48; H134 2.58 7.86 16.03; H135 4.92 10.24 17.67; H136 4.65 8.56 17.15; H137 5.11 9.77 15.96"}, "run_times": ["search for the step's paths with the learned potential PET-MAD and D3(BJ) (137 atoms): 3,347 s on 16 vCPUs (AMD EPYC).", "first guesses at the step's saddles with the learned potential PET-MAD and D3(BJ) (137 atoms): 497 s on 16 vCPUs (AMD EPYC).", "searches for saddles and their ends with a learned potential, and not DFT, 3 runs (137 atoms): 50 to 252 s each on one shared H100.", "relaxations with a learned potential, and not DFT, 2 runs (135 to 137 atoms): 34 to 53 s each on one shared H100.", "checks of the proposed structures with the learned potential PET-MAD and D3(BJ), 2 runs (137 atoms): 61 to 375 s each on 8 vCPUs (AMD EPYC).", "search for the lowest product with the learned potential PET-MAD and D3(BJ) (137 atoms): 1,059 s on 16 vCPUs (AMD EPYC).", "single points of a molecule or a capped cluster in HSE06-D3(BJ), ωB97M-V, r²SCAN+rVV10, in a triple-zeta basis, in PySCF, 7 runs (2 to 31 atoms): 4 to 368 s each on 8 vCPUs (AMD EPYC).", "CCSD(T) of a molecule or a capped cluster in a triple-zeta basis, with MP2 in a quadruple-zeta one, in PySCF, 2 runs (2 to 6 atoms): 4 to 17 s each on 8 vCPUs (AMD EPYC).", "CCSD(T) of a molecule or a capped cluster in a triple-zeta basis, with MP2 in a quadruple-zeta one, in PySCF, 5 runs (25 to 31 atoms): 597 to 2,734 s each on 16 vCPUs (AMD EPYC)."]}